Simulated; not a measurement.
{"formula": "Pt6GaAl", "space_group": "P4/mmm", "property": "Bader charges", "method": {"name": "r²SCAN, with Bader's analysis of the density", "program": "our DFT code", "known_error": "In our tests on over 100 crystals, our DFT code's and VASP's mean charges of an element differed by 0.01 e in the median, and by about 0.3 e at most, in perchlorates, where our DFT code's match a calculation with all the electrons."}, "notes": ["Sites are numbered by element in the order of the structure's list, and are given only where an element's atoms differ by 0.05 e or more.", "A Bader charge is not an oxidation state: in a salt it's usually smaller, and in an alloy it also counts how the atoms share the space.", "Our own script averages the atoms' charges, and gives any maximum of the density on a bond between two like atoms of a non-metal or metalloid to those atoms.", "Electrons between the atoms, as in an electride, count as an atom's unless the density has a maximum there.", "The values leave out spin–orbit coupling."], "values": {"mean_charges_e": {"Pt": -0.53, "Ga": 0.97, "Al": 2.2}, "charges_of_unlike_sites_e": {"Pt1": -0.37, "Pt2": -0.66, "Pt3": -0.53}, "mean_basin_volumes_Å3": {"Pt": 17.2, "Ga": 10.4, "Al": 5.0}}, "structure": {"cell": {"a": 3.899, "c": 7.798}, "sites": [["Pt", "1a", 0, 0, 0], ["Pt", "1b", 0, 0, 0.5], ["Pt", "4i", 0, 0.5, 0.2531], ["Ga", "1c", 0.5, 0.5, 0], ["Al", "1d", 0.5, 0.5, 0.5]], "relaxed_in": "r²SCAN", "starting_structure": "a calculated one from the Alexandria database"}, "ground_state": {"method": "r²SCAN", "program": "our DFT code", "energy_above_hull_meV_per_atom": 15, "magnetic_order": "none"}, "run_times": {"this_property": ["Our DFT code, r²SCAN single point with Bader charges (8 atoms, 810 k-points): 21 s on 4 vCPUs (AMD EPYC)."]}}